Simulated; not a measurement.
{"formula": "Cu6TiMoSe8", "space_group": "P-42m", "property": "plasma frequency and Fermi velocity", "method": {"name": "r²SCAN", "program": "The DFT code and BoltzTraP2 26.3.1", "known_error": "In our tests on 28 metals, its plasma frequencies missed the measured ones by 13% in the median and were mostly too high, most of all in the magnets Fe and FeSn, at 1.7 and 2.6 times the measured."}, "notes": ["BoltzTraP2 interpolated the bands from 165 irreducible k-points. The sums over the Fermi surface are at 300 K, without spin–orbit coupling. The plasma frequency is Drude's, unscreened. All electrons are taken to have one mean free path λ, which isn't calculated. Correlations that make electrons heavier are left out.", "The remaining notes are on the crystal's structure and ground state.", "r²SCAN puts Cu's and Ag's filled d levels too high, so such a compound's gap is typically 0.6 to 1.1 eV too narrow, and can close."], "caution": "Some of these results are doubtful; see the notes after them.", "values": {"plasma_frequency_eV": 0.46, "rms_fermi_velocity_1e5_m_per_s": 1.32, "resistivity_times_mean_free_path_1e-16_ohm_m2": 339, "lowest_plasma_frequency_eV": 0.09, "highest_plasma_frequency_eV": 0.56, "resistivity_times_mean_free_path_along_best_axis_1e-16_ohm_m2": 232, "resistivity_times_mean_free_path_along_worst_axis_1e-16_ohm_m2": null}, "structure": {"cell": {"a": 5.605, "c": 11.167}, "sites": [["Cu", "2e", 0.5, 0, 0], ["Cu", "2f", 0.5, 0, 0.5], ["Cu", "2g", 0, 0, 0.2494], ["Ti", "1a", 0, 0, 0], ["Mo", "1c", 0, 0, 0.5], ["Se", "4n", 0.2461, 0.2461, 0.3748], ["Se", "4n", 0.2499, 0.2499, 0.8746]], "relaxed_in": "r²SCAN", "starting_structure": "a calculated one, made by putting other elements into a structure from the Materials Project or the Crystallography Open Database and relaxing it with the learned potential PET-OMat"}, "ground_state": {"method": "r²SCAN", "program": "dft", "energy_above_hull_meV_per_atom": 0, "magnetic_order": "none"}, "notes_on_the_results": {"notes": ["The plasma frequency is 0.56 eV in the ab plane and 0.09 along c, with a root mean square of 0.46. On their own k-mesh, these sums have 0.10 states per eV and atom at the Fermi level.", "The resistivity times λ is 232 × 10⁻¹⁶ Ω m² in the ab plane and 4300 along c, with a harmonic mean of 339. A product of over 999 isn't given as a value, since it is only rough, and the k-mesh's noise can make it far too low.", "A plasma frequency under 0.2 eV may be mostly the k-mesh's noise.", "In this method it has few carriers, whose number rests on a slight overlap of the bands, so these figures are only rough."]}, "run_times": {"this_property": ["r²SCAN single point with band energies, 5 runs (16 atoms, 128 k-points): from 16 s (bands at 32 k-points) to 94 s (bands at 320 k-points) on 16 vCPUs (AMD EPYC), summing to 4.5 min.", "BoltzTraP2, band interpolation and Boltzmann transport, 3 runs (16 atoms, 5 bands): from 2 s (32 irreducible k-points) to 3 s (165 irreducible k-points) on 4 vCPUs (Intel Xeon), summing to 7 s.", "Together these used 73 vCPU-minutes."]}}